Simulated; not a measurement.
{"material": "Hf0.5Zr0.5O2 with Y on 6.25% of the cation sites and compensating vacancies on 1.56% of the O sites, as a (001) film at -3% biaxial strain", "series": ["Hf0.5Zr0.5O2 with 2 X on cation sites and 1 anion vacancy, in a cell of 32 formula units, as a (001) film at -3% strain: the element X changes", "Hf0.5Zr0.5O2 with 2 Y on cation sites and 1 anion vacancy, in a cell of 32 formula units, as a (001) film: the strain changes", "Fluorite oxides with 2 Y on cation sites and 1 anion vacancy, in a cell of 32 formula units, as a (001) film at -3% strain: the host changes"], "method": "Plane-wave PAW DFT in our DFT code, with static nuclei, in a neutral periodic cell of 32 formula units, Hf15Zr15Y2O63. Structures were searched with the learned potential PET-MAD, which also proposed the steps, and relaxed on r²SCAN+rVV10's forces at the k-point (¼, ¼, ¼). Values in r²SCAN, PBEsol and LDA are each relaxed again in that functional, on its own lattice, and HSE06's are single points on the r²SCAN+rVV10 structures. Energies, gaps and charges are taken on four k-points that include Γ, after a search for lower electronic states, which also tries spin in the main method, and in the others if the gap is narrow. A gap is between the last filled and the first empty level there, a defect's included. The smooth cutoff is centred at 570 eV, or 510 eV in HSE06. The film is a bulk cell with no surfaces, whose plane is held at this strain from the same composition's stress-free polar phase (positive is tensile). It can stretch and shear out of that plane. The polar phase's long axis is a, its polar and spacer layers alternate along b, and its polar axis is c. Space groups are those of the pure oxides. Each phase was tested for a plateau by relaxing its atoms further, towards 0.001 eV/Å, and then its cell if they moved, and any fall of over 0.5 meV per formula unit was kept. The cations are in one fixed quasi-random arrangement. Coordinations are Hoppe's effective ones, with their weighted bond lengths. PET-MAD tried each compensating vacancy or guest anion on each site in turn, separately in each stress-free phase. The search for the tetragonal phase leans against forms in which Hf and Zr lose their eighth bond, and of two searches for a sevenfold phase, one that keeps it whole is preferred to one that half collapses. Each rival phase is clamped to the same plane, in the lowest of the orientations that fit it best. The polar phase has the film's named orientation, and is listed again in its own lowest one, which is the fair match for its rivals. Lattices are in the first one's axes. The orientations that are tried follow the pure phase's shape and symmetry, so with dopants or vacancies an untried one can lie lower. The other methods keep the main one's orientations, which needn't be their lowest, as the functionals differ in how far they favour a denser one. A phase that wasn't found may last in an orientation that fits less well. Two cells' levels are lined up by the mean electrostatic potential at their O atoms. There is no vibrational, surface or interface energy.", "known_errors": ["The checks against measurements give mean differences, for r²SCAN+rVV10 unless another method is named. Our marks were set beforehand. A value's is in brackets, and changes between compositions or stresses have to be within 50% of their size, with 80% going the right way.", "The polar phase's lattice constants, against measured ones of HfO2 with Ce, Y or Zr and of ZrO2: 0.6% off on 16 values (mark 1%). This met our marks.", "The HSE06 gap, against a film of Hf0.5Zr0.5O2: 6% too high on 1 value (mark 10%). This met our marks.", "The tetragonal phase's energy over the monoclinic's at 0 K, against the heats of that change in hot HfO2 and ZrO2: 28% too high on 2 values (mark 30%); the change is 98% off. This missed our marks.", "Whether the dopants with which one lab found a high remanent polarisation (Y, La, Sr, Ba, Nd, Sm and Er) favour polar over monoclinic HfO2, at 6.25%, more than those with a low one (Al, Ga, In, Mg, Co and Ni): 42 of 42 pairs go the right way. This met our marks. The order within either group wasn't tested.", "Which way HfO2's phases move with more Y, Sr, Ba, Mg or Ce, against experiment: 5 of 6 go the right way. This met our marks. The wrong one is Mg's.", "Other dopants weren't checked, nor the effects of vacancies or strain.", "VASP's r²SCAN+rVV10 differs by 6% on 23 energies (of 36 meV per formula unit on average).", "In undoped crystals, on 33 energies (of 47 meV per formula unit on average), the differences from the RPA are 6% for r²SCAN+rVV10, 33% for r²SCAN, 13% for PBEsol, 35% for LDA and 50% for HSE06.", "A doped cell's stress-free phases are searched twice, the second time harder. So a lower form may remain.", "Another quasi-random arrangement of the dopants changed 84 energies between phases by 24% on average, and 28 meV per formula unit at most."], "energy_over_the_polar_phase_meV_per_formula_unit": {"monoclinic (P2₁/c)": {"r²SCAN+rVV10": -11.1, "r²SCAN": -28.5, "PBEsol": -27.2, "LDA": -12.5, "HSE06": -35.7, "methods_agree_on_the_sign": "yes"}, "antipolar orthorhombic (Pbca)": {"r²SCAN+rVV10": -86.4, "r²SCAN": -80.1, "PBEsol": -79.8, "LDA": -85.3, "HSE06": -81.3, "methods_agree_on_the_sign": "yes"}, "tetragonal (P4₂/nmc)": {"r²SCAN+rVV10": -10.6, "r²SCAN": -4.9, "PBEsol": -11.5, "LDA": -29.8, "HSE06": -12.0, "methods_agree_on_the_sign": "yes"}, "best-oriented polar": {"r²SCAN+rVV10": -62.5, "r²SCAN": -60.2, "PBEsol": -59.2, "LDA": -62.3, "HSE06": -63.6, "methods_agree_on_the_sign": "yes"}}, "lowest_of_these": {"r²SCAN+rVV10": "antipolar", "r²SCAN": "antipolar", "PBEsol": "antipolar", "LDA": "antipolar", "HSE06": "antipolar"}, "changes": {"from": "Hf0.5Zr0.5O2 with Y on 6.25% of the cation sites and compensating vacancies on 1.56% of the O sites, as a (001) film at 0% biaxial strain", "the monoclinic (P2₁/c) phase's energy over that of the polar phase in the film's named orientation, in meV per formula unit": {"r²SCAN+rVV10": 8.8, "r²SCAN": 6.5, "PBEsol": 10.0, "LDA": 12.3, "HSE06": 8.6, "methods_agree_on_the_sign": "yes"}, "the antipolar orthorhombic (Pbca) phase's energy over that of the polar phase in the film's named orientation, in meV per formula unit": {"r²SCAN+rVV10": -75.4, "r²SCAN": -72.7, "PBEsol": -71.4, "LDA": -75.0, "HSE06": -75.8, "methods_agree_on_the_sign": "yes"}, "the tetragonal (P4₂/nmc) phase's energy over that of the polar phase in the film's named orientation, in meV per formula unit": {"methods_agree_on_the_sign": "yes", "note": "In the other case the tetragonal cell has lost many of its eighth bonds."}, "the best-oriented polar phase's energy over that of the polar phase in the film's named orientation, in meV per formula unit": {"r²SCAN+rVV10": -62.5, "r²SCAN": -60.2, "PBEsol": -59.2, "LDA": -62.3, "HSE06": -63.6, "methods_agree_on_the_sign": "yes"}, "the polar phase's gap, in eV": {"r²SCAN+rVV10": 0.0, "r²SCAN": 0.0, "PBEsol": -0.02, "LDA": -0.02, "HSE06": 0.0, "methods_agree_on_the_sign": "too close to tell"}, "the polar phase's last filled and first empty levels, in eV": {"HSE06": [0.09, 0.09]}}, "phases": {"polar orthorhombic (Pca2₁)": {"search": "PET-MAD relaxed 17 starts, of which 17 kept this phase, and r²SCAN+rVV10 refined 1.", "r²SCAN+rVV10": {"a_b_c_A": [5.104, 4.903, 5.199], "angles_deg": [89.6, 90.0, 90.0], "volume_per_cation_site_A3": 32.53, "by_element": {"Y": {"coordination": 6.3, "bond_A": 2.232, "bader_charge_e": 2.23}, "Hf": {"coordination": 6.7, "bond_A": 2.107, "bader_charge_e": 2.72}, "Zr": {"coordination": 6.7, "bond_A": 2.119, "bader_charge_e": 2.68}, "O": {"coordination": 3.4, "bond_A": 2.115, "bader_charge_e": -1.35}}, "mean_anion_shifts_from_fluorite_A": {"tetragonal_along_a": 0.328, "polar_along_c": 0.29, "antipolar_along_c": 0.29}, "mean_stress_in_the_plane_GPa": -15.0, "rms_shift_from_the_pure_phase_A": 0.11}, "r²SCAN": {"a_b_c_A": [5.12, 4.915, 5.211], "angles_deg": [89.6, 89.9, 90.0]}, "PBEsol": {"a_b_c_A": [5.096, 4.898, 5.194], "angles_deg": [89.6, 89.9, 90.0]}, "LDA": {"a_b_c_A": [5.051, 4.862, 5.157], "angles_deg": [89.5, 89.9, 90.0]}, "gap_eV": {"r²SCAN+rVV10": 3.79, "r²SCAN": 3.87, "PBEsol": 3.38, "LDA": 3.34, "HSE06": 4.9}, "lowest_sites_found": [{"what": "anion vacancy", "bonded_sites": ["Hf", "Y", "Zr"], "nearest_dopant_A": 2.0}]}, "monoclinic (P2₁/c)": {"search": "PET-MAD relaxed 20 starts, of which 20 kept this phase, and r²SCAN+rVV10 refined 4.", "r²SCAN+rVV10": {"a_b_c_A": [5.104, 4.903, 5.43], "angles_deg": [97.5, 90.1, 90.0], "volume_per_cation_site_A3": 33.68, "by_element": {"Y": {"coordination": 6.7, "bond_A": 2.234, "bader_charge_e": 2.23}, "Hf": {"coordination": 6.5, "bond_A": 2.096, "bader_charge_e": 2.7}, "Zr": {"coordination": 6.5, "bond_A": 2.109, "bader_charge_e": 2.67}, "O": {"coordination": 3.3, "bond_A": 2.108, "bader_charge_e": -1.35}}, "mean_stress_in_the_plane_GPa": -14.5}, "r²SCAN": {"a_b_c_A": [5.12, 4.915, 5.464], "angles_deg": [97.7, 90.1, 90.0]}, "PBEsol": {"a_b_c_A": [5.096, 4.898, 5.436], "angles_deg": [97.9, 90.0, 90.0]}, "LDA": {"a_b_c_A": [5.051, 4.862, 5.382], "angles_deg": [97.9, 90.0, 90.0]}, "gap_eV": {"r²SCAN+rVV10": 4.1, "r²SCAN": 4.15, "PBEsol": 3.64, "LDA": 3.59, "HSE06": 5.23}, "last_filled_and_first_empty_levels'_shifts_from_the_polar_phase_eV": {"HSE06": [-0.12, 0.21]}, "lowest_sites_found": [{"what": "anion vacancy", "bonded_sites": ["Hf", "Hf", "Zr"], "nearest_dopant_A": 3.4}]}, "antipolar orthorhombic (Pbca)": {"search": "PET-MAD relaxed 17 starts, of which 17 kept this phase, and r²SCAN+rVV10 refined 1.", "r²SCAN+rVV10": {"a_b_c_A": [5.104, 4.903, 5.302], "angles_deg": [90.2, 90.0, 90.0], "volume_per_cation_site_A3": 33.18, "by_element": {"Y": {"coordination": 6.4, "bond_A": 2.249, "bader_charge_e": 2.23}, "Hf": {"coordination": 6.8, "bond_A": 2.126, "bader_charge_e": 2.72}, "Zr": {"coordination": 6.7, "bond_A": 2.138, "bader_charge_e": 2.68}, "O": {"coordination": 3.4, "bond_A": 2.135, "bader_charge_e": -1.36}}, "mean_stress_in_the_plane_GPa": -4.0}, "r²SCAN": {"a_b_c_A": [5.12, 4.915, 5.312], "angles_deg": [90.3, 90.0, 90.0]}, "PBEsol": {"a_b_c_A": [5.096, 4.898, 5.295], "angles_deg": [90.2, 90.0, 90.0]}, "LDA": {"a_b_c_A": [5.051, 4.862, 5.256], "angles_deg": [90.2, 90.0, 90.0]}, "gap_eV": {"r²SCAN+rVV10": 3.93, "r²SCAN": 4.02, "PBEsol": 3.52, "LDA": 3.46, "HSE06": 5.04}, "last_filled_and_first_empty_levels'_shifts_from_the_polar_phase_eV": {"HSE06": [-0.2, -0.06]}, "lowest_sites_found": [{"what": "anion vacancy", "bonded_sites": ["Hf", "Y", "Zr"], "nearest_dopant_A": 2.0}]}, "tetragonal (P4₂/nmc)": {"search": "PET-MAD relaxed 19 starts, of which 19 kept this phase, and r²SCAN+rVV10 refined 3.", "r²SCAN+rVV10": {"a_b_c_A": [5.104, 4.903, 5.22], "angles_deg": [89.9, 90.2, 90.0], "volume_per_cation_site_A3": 32.66, "by_element": {"Y": {"coordination": 7.6, "bond_A": 2.288, "bader_charge_e": 2.25}, "Hf": {"coordination": 6.6, "bond_A": 2.123, "bader_charge_e": 2.73}, "Zr": {"coordination": 6.8, "bond_A": 2.143, "bader_charge_e": 2.69}, "O": {"coordination": 3.4, "bond_A": 2.14, "bader_charge_e": -1.36}}, "mean_stress_in_the_plane_GPa": -9.4, "rms_shift_from_the_pure_phase_A": 0.12, "share_of_Hf_and_Zr_with_eight_bonds_of_those_that_vacancies_allow": 0.99}, "r²SCAN": {"a_b_c_A": [5.12, 4.915, 5.244], "angles_deg": [89.9, 90.2, 90.0]}, "PBEsol": {"a_b_c_A": [5.096, 4.898, 5.205], "angles_deg": [89.9, 90.2, 90.0]}, "LDA": {"a_b_c_A": [5.051, 4.862, 5.142], "angles_deg": [89.9, 90.1, 90.0]}, "gap_eV": {"r²SCAN+rVV10": 4.54, "r²SCAN": 4.56, "PBEsol": 4.02, "LDA": 3.99, "HSE06": 5.67}, "last_filled_and_first_empty_levels'_shifts_from_the_polar_phase_eV": {"HSE06": [-0.04, 0.73]}, "lowest_sites_found": [{"what": "anion vacancy", "bonded_sites": ["Hf", "Hf", "Zr", "Zr"], "nearest_dopant_A": 4.1}]}, "best-oriented polar": {"search": "PET-MAD relaxed 18 starts, of which 18 kept this phase, and r²SCAN+rVV10 refined 1.", "r²SCAN+rVV10": {"a_b_c_A": [5.104, 4.903, 5.324], "angles_deg": [90.1, 89.9, 90.0], "volume_per_cation_site_A3": 33.31, "by_element": {"Y": {"coordination": 6.3, "bond_A": 2.248, "bader_charge_e": 2.23}, "Hf": {"coordination": 6.7, "bond_A": 2.122, "bader_charge_e": 2.72}, "Zr": {"coordination": 6.6, "bond_A": 2.133, "bader_charge_e": 2.68}, "O": {"coordination": 3.4, "bond_A": 2.131, "bader_charge_e": -1.36}}, "mean_stress_in_the_plane_GPa": -5.2}, "r²SCAN": {"a_b_c_A": [5.12, 4.915, 5.338], "angles_deg": [90.2, 89.9, 90.0]}, "PBEsol": {"a_b_c_A": [5.096, 4.898, 5.316], "angles_deg": [90.2, 89.9, 90.0]}, "LDA": {"a_b_c_A": [5.051, 4.862, 5.272], "angles_deg": [90.2, 89.9, 90.0]}, "gap_eV": {"r²SCAN+rVV10": 3.85, "r²SCAN": 3.93, "PBEsol": 3.45, "LDA": 3.39, "HSE06": 4.96}, "last_filled_and_first_empty_levels'_shifts_from_the_polar_phase_eV": {"HSE06": [-0.16, -0.09]}}, "non-polar orthorhombic (Pbcn)": {"not_found": "It wasn't found without stress, so it wasn't tried as a film."}}, "r²SCAN+rVV10_structure_of_the_polar_phase": {"cell_A": [[10.209, 0.0, 0.0], [0.0, 9.807, 0.0], [0.008, 0.074, 10.398]], "fractional_positions": {"Y": "0.0130 0.0050 0.0046; 0.2372 0.5095 0.2595", "Hf": "0.0166 0.0116 0.4983; 0.9804 0.2395 0.7494; 0.0149 0.5126 0.5033; 0.9844 0.7396 0.2502; 0.2659 0.2406 0.5034; 0.2658 0.7434 0.5010; 0.5014 0.2359 0.2596; 0.4850 0.2397 0.7516; 0.5140 0.5115 0.9964; 0.5140 0.5136 0.4967; 0.4819 0.7426 0.2471; 0.7333 0.0102 0.7521; 0.7664 0.2409 0.9995; 0.7687 0.2413 0.5025; 0.7673 0.7371 0.9958", "Zr": "0.9824 0.2429 0.2500; 0.0158 0.5105 0.0001; 0.9812 0.7402 0.7494; 0.2364 0.0148 0.2539; 0.2311 0.0079 0.7455; 0.2605 0.2334 0.9832; 0.2324 0.5098 0.7475; 0.2651 0.7396 0.9966; 0.5158 0.0088 0.0042; 0.5168 0.0074 0.5032; 0.4835 0.7401 0.7489; 0.7405 0.0072 0.2506; 0.7305 0.5127 0.2486; 0.7312 0.5089 0.7479; 0.7666 0.7413 0.4993", "O": "0.1391 0.1553 0.1278; 0.1222 0.1560 0.3765; 0.1264 0.1507 0.6222; 0.1219 0.1511 0.8659; 0.0692 0.4079 0.1781; 0.1815 0.4152 0.4534; 0.0593 0.4162 0.6900; 0.1900 0.4160 0.9405; 0.1247 0.6584 0.1232; 0.1189 0.6519 0.3781; 0.1296 0.6497 0.6240; 0.1190 0.6443 0.8725; 0.0664 0.9186 0.2060; 0.1897 0.9212 0.4403; 0.0622 0.9132 0.6780; 0.1895 0.9083 0.9214; 0.3818 0.1398 0.1298; 0.3748 0.1092 0.3770; 0.3814 0.1063 0.6248; 0.3713 0.0976 0.8733; 0.4181 0.3539 0.4064; 0.3132 0.3345 0.6851; 0.4319 0.3393 0.9298; 0.3815 0.6058 0.1219; 0.3739 0.6164 0.3797; 0.3785 0.6018 0.6233; 0.3699 0.6025 0.8722; 0.3206 0.8510 0.1716; 0.4339 0.8448 0.4262; 0.3164 0.8380 0.6777; 0.4397 0.8366 0.9324; 0.6355 0.1476 0.1282; 0.6248 0.1468 0.3808; 0.6316 0.1494 0.6285; 0.6169 0.1481 0.8786; 0.5472 0.4127 0.1779; 0.6752 0.4075 0.4273; 0.5612 0.4107 0.6756; 0.6815 0.4113 0.9317; 0.6280 0.6493 0.1238; 0.6183 0.6501 0.3733; 0.6271 0.6471 0.6219; 0.6201 0.6479 0.8734; 0.5647 0.9184 0.1881; 0.6866 0.9133 0.4338; 0.5635 0.9145 0.6846; 0.6848 0.9145 0.9360; 0.8781 0.1115 0.1310; 0.8708 0.1045 0.3786; 0.8795 0.1013 0.6247; 0.8632 0.1087 0.8713; 0.8096 0.3430 0.1813; 0.9312 0.3426 0.4327; 0.8128 0.3379 0.6798; 0.9368 0.3356 0.9337; 0.8781 0.6028 0.1241; 0.8685 0.6028 0.3729; 0.8775 0.6024 0.6241; 0.8670 0.5954 0.8733; 0.8189 0.8399 0.1739; 0.9355 0.8383 0.4328; 0.8104 0.8375 0.6825; 0.9302 0.8276 0.9237"}}, "run_times": ["one phase's search with PET-MAD, and its r²SCAN+rVV10 relaxations in our DFT code, 5 runs (95 atoms): 742 to 1,811 s each on 4 vCPUs (AMD EPYC).", "one phase's search with PET-MAD, and its r²SCAN+rVV10 relaxations in our DFT code, 5 runs (95 atoms): 990 to 2,363 s each on 8 vCPUs (AMD EPYC).", "tighter r²SCAN+rVV10 relaxations of the phases in our DFT code, 6 runs (95 atoms): 61 to 219 s each on 8 vCPUs (AMD EPYC 9755, Intel Xeon).", "one phase's r²SCAN+rVV10 relaxations in our DFT code as a clamped film, with starts and steps from PET-MAD, 5 runs (95 atoms): 128 to 625 s each on 8 vCPUs (AMD EPYC, Intel Xeon).", "r²SCAN+rVV10 single points in our DFT code, with a search for lower electronic states and Bader charges (95 atoms): 2,168 s on 8 vCPUs (Intel Xeon).", "the phases, bands and saddle relaxed again in r²SCAN, in our DFT code, with steps from PET-MAD (95 atoms): 2,373 s on 8 vCPUs (Intel Xeon).", "tighter r²SCAN relaxations of the phases in our DFT code (95 atoms): 441 s on 8 vCPUs (Intel Xeon).", "r²SCAN single points in our DFT code, with a search for lower electronic states (95 atoms): 1,078 s on 8 vCPUs (Intel Xeon).", "the phases, bands and saddle relaxed again in PBEsol, in our DFT code, with steps from PET-MAD (95 atoms): 1,293 s on 8 vCPUs (AMD EPYC).", "tighter PBEsol relaxations of the phases in our DFT code (95 atoms): 187 s on 8 vCPUs (AMD EPYC).", "PBEsol single points in our DFT code, with a search for lower electronic states (95 atoms): 280 s on 8 vCPUs (Intel Xeon).", "the phases, bands and saddle relaxed again in LDA, in our DFT code, with steps from PET-MAD (95 atoms): 2,194 s on 8 vCPUs (Intel Xeon).", "tighter LDA relaxations of the phases in our DFT code (95 atoms): 221 s on 8 vCPUs (Intel Xeon).", "LDA single points in our DFT code, with a search for lower electronic states (95 atoms): 230 s on 8 vCPUs (Intel Xeon).", "HSE06 single points in our DFT code, with a search for lower electronic states (95 atoms): 3,496 s on 16 vCPUs (Intel Xeon)."]}